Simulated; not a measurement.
{"formula": "Bi4MnS7", "space_group": "C2/m", "property": "shifts of the vibrations at Γ with pressure", "method": {"name": "harmonic modes at Γ, from force constants by displacements in r²SCAN, in cells with 2% less and more volume, with the shape and atoms relaxed, in the same magnetic order", "program": "The DFT code, with our own scripts for the modes and their slopes", "known_error": "We haven't tested a magnet's slopes against measurement, but in 14 insulators without moments, half of 62 measured slopes, all under 10 cm⁻¹ per GPa, were met within 0.4."}, "notes": ["A Grüneisen parameter is −d ln ν/d ln V, and a slope is that times the frequency over the bulk modulus, both at zero pressure and 0 K.", "Under 50 cm⁻¹ neither a Grüneisen parameter nor a slope counts as a value, since a small error in the forces can change them much.", "In our tests, two codes' Grüneisen parameters differed by up to 0.15 for lines above 170 cm⁻¹, and mostly by up to 0.4 for those from 90 to 150, and none under 90 was compared. For a line near 90 cm⁻¹ that pressure softens fast, they were −5.9 and −4.4.", "Polar modes are taken at their transverse frequencies.", "The magnetic order lowers the symmetry, and so splits some lines. Their means are given.", "The cell's angles change too, so the axes' changes needn't add up to the volume's.", "The vibrations are calculated without spin–orbit coupling, which can shift them with such heavy atoms.", "The remaining notes are on the crystal's structure and ground state.", "A non-collinear magnetic order, of which none was calculated, may be lower.", "The ground state's two gaps alone don't show whether spin–orbit coupling has inverted the bands.", "Without spin–orbit coupling, the gap in r²SCAN of a compound of Pb, Bi or Po can be far wider than the real one, as it is in PbTe and Bi₂Te₃.", "With spin–orbit coupling a gap in r²SCAN is usually too narrow, unless the bands are inverted, so it needn't be nearer the real one than the gap without.", "r²SCAN can choose the wrong magnetic order, or give one to a crystal that really has none."], "structure": {"cell": {"a": 12.923, "b": 3.978, "c": 11.99, "beta": 104.75}, "sites": [["Bi", "4i", 0.1204, 0, 0.4257], ["Bi", "4i", 0.3198, 0, 0.1595], ["Mn", "2a", 0, 0, 0], ["S", "2d", 0, 0.5, 0.5], ["S", "4i", 0.0317, 0, 0.8051], ["S", "4i", 0.2566, 0, 0.6403], ["S", "4i", 0.3516, 0, 0.9524]], "relaxed_in": "r²SCAN", "starting_structure": "a measured one from the Crystallography Open Database"}, "values": {"highest_mode_slope_cm-1_per_GPa": -1.1, "highest_mode_gruneisen_parameter": -0.14, "least_gruneisen_parameter_of_modes_from_50_cm-1": -0.85, "modes": [{"frequency_cm-1": 21, "symmetry": "Au", "allowed_in": "infrared", "gruneisen_parameter": null, "slope_cm-1_per_GPa": null, "kinetic_energy_and_motion": "Bi 81%"}, {"frequency_cm-1": 25, "symmetry": "Bu", "allowed_in": "infrared", "gruneisen_parameter": null, "slope_cm-1_per_GPa": null, "kinetic_energy_and_motion": "Bi 58%, S 37%"}, {"frequency_cm-1": 29, "symmetry": "Bg", "allowed_in": "Raman", "gruneisen_parameter": null, "slope_cm-1_per_GPa": null, "kinetic_energy_and_motion": "Bi 97%"}, {"frequency_cm-1": 42, "symmetry": "Bu", "allowed_in": "infrared", "gruneisen_parameter": null, "slope_cm-1_per_GPa": null, "kinetic_energy_and_motion": "Bi 76%, S 22%"}, {"frequency_cm-1": 58, "symmetry": "Ag", "allowed_in": "Raman", "gruneisen_parameter": -0.3, "slope_cm-1_per_GPa": -0.5, "kinetic_energy_and_motion": "Bi 95%"}, {"frequency_cm-1": 62, "symmetry": "Bg", "allowed_in": "Raman", "gruneisen_parameter": 1.3, "slope_cm-1_per_GPa": 2.2, "kinetic_energy_and_motion": "Bi 99%"}, {"frequency_cm-1": 63, "symmetry": "Bu", "allowed_in": "infrared", "gruneisen_parameter": 2.2, "slope_cm-1_per_GPa": 3.7, "kinetic_energy_and_motion": "S 66%, Bi 34%"}, {"frequency_cm-1": 66, "symmetry": "Au", "allowed_in": "infrared", "gruneisen_parameter": 2.2, "slope_cm-1_per_GPa": 3.9, "kinetic_energy_and_motion": "Mn 88%; stretches Mn–S"}, {"frequency_cm-1": 71, "symmetry": "Au", "allowed_in": "infrared", "gruneisen_parameter": 7.8, "slope_cm-1_per_GPa": 15.1, "kinetic_energy_and_motion": "S 78%, Bi 20%; stretches Bi–S"}, {"frequency_cm-1": 80, "symmetry": "Ag", "allowed_in": "Raman", "gruneisen_parameter": 1.0, "slope_cm-1_per_GPa": 2.2, "kinetic_energy_and_motion": "Bi 91%"}, {"frequency_cm-1": 83, "symmetry": "Ag", "allowed_in": "Raman", "gruneisen_parameter": 1.5, "slope_cm-1_per_GPa": 3.4, "kinetic_energy_and_motion": "Bi 93%"}, {"frequency_cm-1": 96, "symmetry": "Au", "allowed_in": "infrared", "gruneisen_parameter": 2.9, "slope_cm-1_per_GPa": 7.7, "kinetic_energy_and_motion": "S 88%; stretches Bi–S"}, {"frequency_cm-1": 97, "symmetry": "Bu", "allowed_in": "infrared", "gruneisen_parameter": 2.1, "slope_cm-1_per_GPa": 5.5, "kinetic_energy_and_motion": "Mn 83%; stretches Mn–S"}, {"frequency_cm-1": 103, "symmetry": "Bu", "allowed_in": "infrared", "gruneisen_parameter": 2.3, "slope_cm-1_per_GPa": 6.4, "kinetic_energy_and_motion": "S 57%, Mn 31%"}, {"frequency_cm-1": 117, "symmetry": "Ag", "allowed_in": "Raman", "gruneisen_parameter": 0.5, "slope_cm-1_per_GPa": 1.6, "kinetic_energy_and_motion": "Bi 94%"}, {"frequency_cm-1": 154, "symmetry": "Bu", "allowed_in": "infrared", "gruneisen_parameter": 1.4, "slope_cm-1_per_GPa": 5.9, "kinetic_energy_and_motion": "S 83%; stretches Bi–S"}, {"frequency_cm-1": 165, "symmetry": "Bg", "allowed_in": "Raman", "gruneisen_parameter": 1.3, "slope_cm-1_per_GPa": 5.8, "kinetic_energy_and_motion": "S 100%"}, {"frequency_cm-1": 171, "symmetry": "Ag", "allowed_in": "Raman", "gruneisen_parameter": 1.49, "slope_cm-1_per_GPa": 6.9, "kinetic_energy_and_motion": "S 95%"}, {"frequency_cm-1": 178, "symmetry": "Bu", "allowed_in": "infrared", "gruneisen_parameter": 0.65, "slope_cm-1_per_GPa": 3.1, "kinetic_energy_and_motion": "S 46%, Mn 29%, Bi 26%"}, {"frequency_cm-1": 190, "symmetry": "Bg", "allowed_in": "Raman", "gruneisen_parameter": 0.63, "slope_cm-1_per_GPa": 3.3, "kinetic_energy_and_motion": "S 99%; stretches Bi–S"}, {"frequency_cm-1": 193, "symmetry": "Ag", "allowed_in": "Raman", "gruneisen_parameter": -0.44, "slope_cm-1_per_GPa": -2.3, "kinetic_energy_and_motion": "S 95%; stretches Bi–S"}, {"frequency_cm-1": 208, "symmetry": "Bg", "allowed_in": "Raman", "gruneisen_parameter": 0.29, "slope_cm-1_per_GPa": 1.6, "kinetic_energy_and_motion": "S 97%; stretches Bi–S"}, {"frequency_cm-1": 212, "symmetry": "Bu", "allowed_in": "infrared", "gruneisen_parameter": -0.85, "slope_cm-1_per_GPa": -4.9, "kinetic_energy_and_motion": "S 85%; stretches Bi–S"}, {"frequency_cm-1": 217, "symmetry": "Au", "allowed_in": "infrared", "gruneisen_parameter": 0.45, "slope_cm-1_per_GPa": 2.7, "kinetic_energy_and_motion": "S 99%; stretches Bi–S"}, {"frequency_cm-1": 237, "symmetry": "Ag", "allowed_in": "Raman", "gruneisen_parameter": 0.34, "slope_cm-1_per_GPa": 2.2, "kinetic_energy_and_motion": "S 93%; stretches Bi–S"}, {"frequency_cm-1": 242, "symmetry": "Au", "allowed_in": "infrared", "gruneisen_parameter": 1.13, "slope_cm-1_per_GPa": 7.5, "kinetic_energy_and_motion": "S 100%; stretches Bi–S"}, {"frequency_cm-1": 247, "symmetry": "Bu", "allowed_in": "infrared", "gruneisen_parameter": 0.46, "slope_cm-1_per_GPa": 3.1, "kinetic_energy_and_motion": "S 95%; stretches Bi–S"}, {"frequency_cm-1": 256, "symmetry": "Ag", "allowed_in": "Raman", "gruneisen_parameter": 0.6, "slope_cm-1_per_GPa": 4.2, "kinetic_energy_and_motion": "S 98%"}, {"frequency_cm-1": 270, "symmetry": "Ag", "allowed_in": "Raman", "gruneisen_parameter": 0.51, "slope_cm-1_per_GPa": 3.7, "kinetic_energy_and_motion": "S 95%; stretches Bi–S"}, {"frequency_cm-1": 272, "symmetry": "Bu", "allowed_in": "infrared", "gruneisen_parameter": 0.89, "slope_cm-1_per_GPa": 6.6, "kinetic_energy_and_motion": "S 88%; stretches Bi–S"}, {"frequency_cm-1": 281, "symmetry": "Ag", "allowed_in": "Raman", "gruneisen_parameter": 0.26, "slope_cm-1_per_GPa": 2.0, "kinetic_energy_and_motion": "S 96%; stretches Bi–S"}, {"frequency_cm-1": 288, "symmetry": "Bu", "allowed_in": "infrared", "gruneisen_parameter": 0.92, "slope_cm-1_per_GPa": 7.3, "kinetic_energy_and_motion": "S 81%, Mn 18%; stretches Bi–S and Mn–S"}, {"frequency_cm-1": 297, "symmetry": "Bu", "allowed_in": "infrared", "gruneisen_parameter": -0.14, "slope_cm-1_per_GPa": -1.1, "kinetic_energy_and_motion": "S 87%; stretches Bi–S"}], "bulk_modulus_GPa": 37, "percent_change_of_axes_for_1_percent_of_volume": {"a": 0.31, "b": 0.21, "c": 0.48}}, "ground_state": {"method": "r²SCAN", "program": "dft", "energy_above_hull_meV_per_atom": 7, "magnetic_order": "antiferromagnetic"}, "notes_on_the_results": {"notes": ["A separate calculation of its harmonic spectrum, by frozen waves, found no imaginary mode at its own wavevectors."]}, "run_times": {"this_property": ["r²SCAN relaxation in a fixed cell, 11 runs (24 atoms, 80 k-points, spin-polarised): from 32 s (4 steps) to 1.9 min (5 steps) on 16 vCPUs, summing to 12 min.", "r²SCAN finite-difference Γ-point phonons with their ground state, 4 runs (24 atoms, spin-polarised): from 28 min (40 k-points) to 2.0 h (168 k-points) on 16 vCPUs (AMD EPYC), summing to 4.3 h.", "Together these used 72 vCPU-hours."]}}